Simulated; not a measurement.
{"formula": "Sc3NiRh2Sn3", "space_group": "P-62m", "property": "electric field gradients and quadrupole couplings", "method": {"name": "r²SCAN", "program": "our DFT code", "known_error": "In our tests on 74 crystals, 83 quadrupole couplings of various elements lay typically 10% from the measured ones, and within 25% four times in five, though small ones can be far off."}, "notes": ["The gradients are for atoms at rest. Vzz is the tensor's principal value of largest size. A coupling is the size of eQVzz/h, for the isotope's tabulated quadrupole moment Q (Stone, IAEA, INDC(NDS)-0833, 2021).", "Spin–orbit coupling is left out, which can move the gradients at and beside Sn. In our tests it moved some heavy elements' by next to nothing, and Bi's in Bi₂Se₃ by over half.", "The gradient at Ni is less sure than the known error says. In our repeats of gradients over 0.3 × 10²¹ V/m² that passed our other checks, our DFT code's and VASP's sizes differed by over a quarter at 17 of 48 sites of Ni and 12 of 44 of Ir, against 4% of all others."], "caution": "Some of these results are doubtful; see the notes after them.", "structure": {"cell": {"a": 7.464, "c": 3.384}, "sites": [["Sc", "3f", 0.3958, 0, 0], ["Ni", "1a", 0, 0, 0], ["Rh", "2d", "1/3", "2/3", 0.5], ["Sn", "3g", 0.7331, 0, 0.5]], "relaxed_in": "r²SCAN", "starting_structure": "a calculated one from the Open Quantum Materials Database"}, "values": {"sites": {"Sc": {"Vzz_1e21_V_per_m2": 2.44, "asymmetry": 0.29, "Vzz_axis": "at right angles to c (towards a neighbouring Ni)", "isotope": "45Sc", "quadrupole_coupling_size_MHz": 13.0, "highest_NQR_line_MHz": 2.76}, "Ni": {"Vzz_1e21_V_per_m2": 5.01, "asymmetry": 0.0, "isotope": "61Ni", "quadrupole_coupling_size_MHz": 19.6, "highest_NQR_line_MHz": 9.81}, "Rh": {"Vzz_1e21_V_per_m2": 14.2, "asymmetry": 0.0}, "Sn": {"Vzz_1e21_V_per_m2": 13.1, "asymmetry": 0.85}}}, "ground_state": {"method": "r²SCAN", "program": "our DFT code", "energy_above_hull_meV_per_atom": 0, "magnetic_order": "none"}, "notes_on_the_results": {"notes": ["At Ni, Rh and Sn, a coarser mesh of k-points may change the gradient by up to a quarter, or by 0.04 × 10²¹ V/m² where it is small.", "Where the asymmetry is near 1, Vzz's sign and axis say little."]}, "run_times": {"this_property": ["Our DFT code, r²SCAN single point with electric field gradients (9 atoms, 2,904 k-points): 21 s on 16 vCPUs (AMD EPYC).", "Our DFT code, r²SCAN single point with electric field gradients (9 atoms, 1,539 k-points): 41 s on 4 vCPUs (AMD EPYC).", "Together these used 8.3 vCPU-minutes."]}}